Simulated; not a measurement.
{"material": "amorphous Zr₄₁Ca₂₇Hf₂₃Cu₉", "family": "amorphous metals", "design": {"base": "Zr", "second": "Cu", "second_percent": 9, "third": "Ca", "third_percent": 27, "fourth": "Hf", "fourth_percent": 23}, "nominal_atomic_percent": {"Ca": 27.0, "Cu": 9.0, "Hf": 23.0, "Zr": 41.0}, "method": "One cell of this glass, which learned potentials quenched from the melt and DFT then relaxed. One cell's values scatter about the glass's. So fast a quench leaves more disorder than a real glass has, and the composition may really crystallise or unmix. VASP then calculated the cells in r²SCAN at one k-point, without spin. A cell counts as relaxed if no force is over 0.15 eV/Å. For the moduli, our DFT code relaxed the atoms of this cell further, to a tolerance of 0.01 eV/Å, in r²SCAN at one k-point, at VASP's volume and with spin treated as in VASP. Atoms moved by up to 1.04 Å, so the moduli are of a slightly different structure from the other values'. Our DFT code then relaxed the atoms again under each of six strains, at ±1%. A cell gives no moduli if an atom then moves by over 0.15 Å. One k-point is coarse for a metal, so a finer mesh could move the moduli either way. The moduli are Voigt's averages, an upper bound. Neighbours are counted within the mean of their solid-angle shells, and their means are over the atoms. The mean bond length averages each kind of bond's median. The formation energy is from the elements' crystals and molecules, whose runs had their own cutoff and k-meshes, with no correction.", "check_against_measurements": {"summary": "Against measurements on amorphous metals, this method's mean error, and its root-mean-square error in a change, were: density 3% high and 9% (31 cases); Young's modulus 9% low and 17% (58 cases, and 2 with no value). Over amorphous materials of all sorts, they were 1% high and 2% for 50 bond lengths, and 1% high and 13% for 53 coordination numbers. No formation energy or thermal conductivity was compared. Magnetisations were compared almost only for alloys rich in Fe, Co and Ni. The spins start parallel, so a dilute alloy can keep a moment here and really be no ferromagnet, as Co₄₅Y₅₅ did, with 0.12 T. Moduli for which DFT relaxed the atoms under strain, as here, weren't compared with measurements. In those that were, a learned potential proposed how the atoms shift, which relaxes them less fully, and so gives stiffer values. So this record's method is probably further below measured moduli, on average, than that comparison shows.", "properties": {"density": {"bar": "missed, with an error in a change of 9%, against a bar of 5.5% and 80% for predicting no change", "least_change_taken_as_resolved": "10%"}, "Young's modulus": {"bar": "unchecked", "least_change_taken_as_resolved": "22%"}}}, "caution": "Some of these results are doubtful; see the notes after them.", "atoms_in_the_cell": {"Ca": 27, "Cu": 8, "Hf": 23, "Zr": 41}, "density_g_per_cm3": 5.958, "youngs_modulus_gpa": 42.04, "mean_coordination": 11.939, "mean_bond_length_angstrom": 3.311, "formation_energy_ev_per_atom": 0.197, "bulk_modulus_gpa": 45.679, "shear_modulus_gpa": 15.609, "failures": [], "structure_from_the_learned_potential": {"cubic_cell_side_angstrom": 13.853, "positions_angstrom": {"Ca": [[8.824, 8.795, 7.982], [0.608, 6.48, 8.675], [11.287, 5.719, 7.198], [10.739, 3.3, 9.718], [9.346, 2.835, 4.514], [7.891, 4.777, 7.369], [8.751, 11.251, 1.983], [10.63, 4.167, 13.575], [12.138, 9.58, 8.88], [9.823, 9.714, 12.284], [12.988, 8.246, 5.39], [1.723, 9.5, 3.285], [11.118, 5.641, 3.355], [12.87, 6.724, 12.55], [6.928, 5.609, 3.572], [12.153, 1.949, 6.293], [1.032, 5.963, 1.825], [10.561, 11.012, 5.37], [12.281, 9.276, 1.763], [8.007, 8.682, 4.642], [13.264, 10.239, 12.12], [0.779, 4.785, 5.202], [9.364, 6.446, 11.03], [11.919, 12.87, 0.5], [9.041, 7.39, 1.177], [12.442, 2.223, 2.328], [13.153, 12.638, 4.051]], "Cu": [[5.541, 5.232, 8.771], [10.424, 0.095, 3.68], [0.915, 8.688, 0.25], [10.431, 0.703, 8.539], [6.396, 13.117, 11.909], [10.037, 13.638, 6.075], [8.884, 4.05, 1.838], [0.672, 11.202, 0.914]], "Hf": [[5.635, 10.939, 13.5], [5.76, 9.046, 2.213], [3.14, 2.128, 6.048], [1.473, 13.637, 1.675], [3.826, 5.0, 6.61], [9.118, 12.131, 8.546], [5.28, 1.39, 10.916], [6.105, 12.895, 8.868], [10.673, 1.26, 12.247], [8.322, 0.793, 10.184], [1.091, 0.004, 6.808], [2.246, 2.597, 1.077], [3.716, 3.906, 3.514], [2.224, 1.914, 11.711], [12.176, 12.757, 7.725], [8.861, 12.946, 12.727], [2.655, 12.616, 4.493], [7.702, 1.962, 12.877], [5.638, 7.347, 6.599], [7.694, 0.158, 3.98], [7.226, 4.938, 13.651], [7.933, 0.813, 7.124], [6.583, 8.139, 13.006]], "Zr": [[0.15, 3.966, 10.677], [2.086, 7.571, 11.733], [5.51, 2.428, 8.083], [3.532, 11.5, 1.618], [3.28, 11.721, 7.645], [7.301, 11.676, 6.18], [13.286, 1.088, 10.123], [3.419, 3.953, 9.935], [6.608, 7.55, 9.878], [5.554, 9.798, 8.199], [4.704, 9.946, 5.123], [0.677, 10.866, 6.727], [5.746, 11.992, 3.459], [3.762, 7.189, 9.069], [13.548, 2.312, 13.084], [4.861, 5.993, 11.878], [1.366, 1.643, 3.872], [5.931, 2.763, 5.207], [6.668, 13.618, 0.988], [3.977, 0.119, 13.59], [9.334, 1.178, 1.31], [3.802, 12.345, 10.882], [5.165, 13.708, 6.008], [4.637, 5.818, 1.108], [3.639, 8.532, 0.368], [0.796, 12.366, 9.45], [3.122, 0.685, 8.972], [11.255, 12.71, 10.64], [7.251, 10.62, 10.738], [6.504, 2.722, 2.001], [1.882, 9.601, 9.528], [1.081, 2.863, 8.174], [7.021, 3.867, 10.674], [4.552, 9.398, 11.01], [4.172, 0.9, 2.914], [2.387, 10.582, 12.669], [2.71, 8.209, 6.504], [2.086, 4.687, 12.792], [4.781, 3.203, 13.328], [0.954, 13.258, 12.509], [3.978, 7.036, 3.946]]}}, "structure_relaxed_by_dft": {"cubic_cell_side_angstrom": 13.803, "positions_angstrom": {"Ca": [[8.781, 8.835, 8.046], [0.601, 6.423, 8.735], [11.249, 5.826, 7.301], [10.63, 3.311, 9.533], [9.205, 2.853, 4.543], [7.93, 4.913, 7.386], [8.802, 11.121, 1.872], [10.693, 4.172, 13.501], [12.141, 9.497, 8.813], [9.617, 9.673, 12.235], [12.847, 8.351, 5.355], [1.64, 9.496, 3.207], [10.965, 5.693, 3.498], [12.933, 6.72, 12.386], [6.953, 5.615, 3.457], [12.042, 1.929, 6.236], [0.969, 5.925, 1.901], [10.354, 11.039, 5.307], [12.245, 9.162, 1.678], [8.002, 8.669, 4.689], [13.223, 10.134, 12.069], [0.632, 4.808, 5.28], [9.412, 6.451, 10.979], [11.848, 12.851, 0.49], [9.083, 7.383, 1.132], [12.394, 2.342, 2.37], [13.101, 12.459, 4.033]], "Cu": [[5.423, 5.14, 8.639], [10.584, 0.214, 3.745], [1.023, 8.511, 0.211], [10.464, 0.642, 8.701], [6.266, 13.232, 11.883], [10.012, 13.633, 6.119], [8.867, 3.928, 1.815], [0.697, 11.099, 0.864]], "Hf": [[5.822, 10.848, 13.459], [5.968, 8.892, 2.088], [3.092, 2.162, 6.186], [1.433, 13.563, 1.672], [3.591, 5.04, 6.667], [9.023, 12.233, 8.472], [5.209, 1.641, 11.001], [6.073, 12.997, 8.746], [10.559, 1.286, 12.076], [8.137, 0.91, 10.142], [1.113, 13.767, 6.728], [2.117, 2.549, 1.16], [3.622, 3.894, 3.533], [2.123, 1.872, 11.684], [12.137, 12.669, 7.671], [8.731, 12.929, 12.509], [2.707, 12.501, 4.464], [7.664, 2.009, 12.884], [5.555, 7.242, 6.439], [7.942, 13.778, 4.021], [7.235, 4.894, 13.684], [7.921, 0.954, 7.129], [6.48, 7.892, 12.965]], "Zr": [[0.025, 3.804, 10.704], [2.414, 7.446, 11.697], [5.524, 2.431, 8.165], [3.621, 11.479, 1.637], [3.445, 11.876, 7.489], [7.061, 11.686, 6.186], [13.145, 0.935, 10.101], [3.201, 3.966, 9.863], [6.455, 7.374, 9.774], [5.471, 9.727, 8.12], [4.624, 9.822, 4.868], [0.869, 10.795, 6.696], [5.864, 11.915, 3.37], [3.661, 7.211, 8.825], [13.454, 1.998, 13.083], [4.896, 5.653, 11.783], [1.369, 1.693, 3.945], [5.831, 3.204, 5.4], [6.751, 13.501, 0.966], [3.94, 0.094, 13.57], [9.335, 1.221, 1.339], [3.847, 12.321, 10.8], [5.255, 0.174, 5.744], [4.58, 5.787, 1.064], [3.752, 8.529, 0.455], [0.886, 12.339, 9.335], [3.099, 0.718, 9.045], [11.186, 12.547, 10.649], [7.177, 10.792, 10.603], [6.493, 2.501, 2.22], [2.001, 9.648, 9.572], [0.927, 2.681, 8.19], [7.181, 3.907, 10.615], [4.648, 9.386, 11.026], [4.047, 0.883, 2.877], [2.487, 10.526, 12.691], [2.675, 8.115, 6.285], [2.052, 4.669, 12.781], [4.68, 3.126, 13.546], [1.029, 13.059, 12.446], [3.967, 7.024, 3.763]]}}, "notes_on_the_results": {"known_limit": "A later test found that the cells of amorphous Zr₄₁Ca₂₇Hf₂₃Cu₉ have partly unmixed. On average, Ca is 48% of the atoms in a cell's richer half and 10% in the other, where a random mix would give about 34% and 20%. The means over the cells may therefore depend on their size, and needn't be a uniform film's. The mean bond length averages each kind of bond's median length, by their numbers. So it isn't a true mean, and can't show a tail of long bonds."}, "run_times": ["melt and quench on the learned potential PET-MAD-S 1.6, 2 runs (99 to 101 atoms): 9,369 to 9,738 s each on 4 vCPUs (AMD EPYC).", "tight r²SCAN relaxation in our DFT code, 6 runs (99 to 101 atoms): 113 to 335 s each on 16 vCPUs (AMD EPYC, Intel Xeon).", "r²SCAN relaxations in our DFT code at a strain of each sign, 23 runs (99 to 101 atoms): 136 to 693 s each on 16 vCPUs (AMD EPYC, Intel Xeon)."]}